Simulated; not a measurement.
{"formula": "KTlBr2", "space_group": "P4/mmm", "property": "refractive index and optical absorption", "method": {"name": "r²SCAN with spin–orbit coupling, by independent particles, with the shift that would give HSE06's gap without the coupling, and without excitons, local fields or phonons", "program": "dft", "known_error": "In our tests it missed 15 measured gaps of compounds of Tl, Pb or Bi by 0.4 eV on average, mostly too low, and eight refractive indices were 4% too high."}, "notes": ["Each transition is smeared by 0.1 eV, which limits how well an onset is placed.", "In our tests on five halides of Tl or Pb, HSE06's gap with the coupling was 0.4 to 1.0 eV narrower than the measured one.", "The remaining notes are on the crystal's structure and ground state.", "Without spin–orbit coupling, the gap in r²SCAN+rVV10 of a halide of Tl or Pb is typically about 10% too narrow.", "With spin–orbit coupling a gap in r²SCAN+rVV10 is usually too narrow, so it needn't be nearer the real one than the gap without."], "values": {"refractive_index_at_long_wavelengths": 1.98, "electronic_permittivity": 3.91, "refractive_index_at_589_nm": 2.09, "refractive_index_at_589_nm_by_polarisation": {"across c": 2.09, "along c": 2.1}, "birefringence_at_long_wavelengths": 0.007, "birefringence_at_589_nm": 0.005, "abbe_number": null, "onset_of_direct_absorption_at_1_per_μm_eV": 2.7, "onset_above_band_gap_eV": 0.05, "onset_of_direct_absorption_at_10_per_μm_eV": 3.58, "direct_absorption_at_589_nm_per_μm": 0, "efficiency_of_an_ideal_solar_cell_0.5_μm_thick_by_direct_absorption_percent": 8.4}, "structure": {"cell": {"a": 4.649, "c": 6.568}, "sites": [["K", "1a", 0, 0, 0], ["Tl", "1d", 0.5, 0.5, 0.5], ["Br", "1b", 0, 0, 0.5], ["Br", "1c", 0.5, 0.5, 0]], "relaxed_in": "r²SCAN+rVV10", "starting_structure": "a calculated one from the Open Quantum Materials Database"}, "ground_state": {"method": "r²SCAN+rVV10", "program": "dft", "energy_above_hull_meV_per_atom": 14, "magnetic_order": "none"}, "notes_on_the_results": {"notes": ["Every transition is moved up by 0.32 eV, which without the coupling would make the least direct gap 3.06 eV, as in HSE06. The coupling narrows r²SCAN's least direct gap by 0.40 eV, to 2.33 eV, which the shift makes 2.65 eV. It narrows r²SCAN's band gap by 0.40 eV, and the same change turns the 3.06 eV in HSE06 into 2.65 eV.", "The polarisations' onsets lie close together: their spread, from where one reaches 1 per μm to where all do, is 0.04 eV.", "Up to 10 eV, the mean ε₂, smoothed by 0.1 eV, has peaks of 5.1 at 5.0 eV and 2.8 at 7.5 eV.", "The mean index rises by 0.1257 from 656 to 486 nm, for an Abbe number of 8.7, which doesn't count, since the crystal absorbs at or near those wavelengths.", "Sunlight (AM1.5G) offers 4.5 mA/cm² above the band gap of 2.65 eV, of which a film 500 nm thick on a mirror, with no reflection at its front, absorbs 3.9. With only the radiative loss of a perfect absorber with that gap, a film's efficiency would be 8.4%.", "Without the coupling, by the same functional and shift, absorption would reach 1 per μm at 3.13 eV, which is 0.07 eV above its band gap of 3.06 eV; the spread between polarisations would be 0.51 eV; the index at 589 nm would be 2.03; the Abbe number would be 13.7; a film's efficiency would be 3.2%."]}, "run_times": {"this_property": ["r²SCAN single point, 2 runs (4 atoms): 4 s (64 k-points) and 5 s (256 k-points) on 4 vCPUs (AMD EPYC).", "r²SCAN single point with band energies, 3 runs (4 atoms, 64 k-points): from 3 s (bands at 7 k-points) to 6 s (bands at 66 k-points) on 4 vCPUs (AMD EPYC), summing to 14 s.", "HSE06 single point (4 atoms, 64 k-points): 5 s on 16 vCPUs (AMD EPYC).", "r²SCAN+SOC single point with band energies (4 atoms, 64 k-points, with a search for the band edges over many further k-points): 6 s on 16 vCPUs (AMD EPYC).", "r²SCAN+SOC single point with independent-particle optics (4 atoms, 108 k-points, 23,328-point k-mesh for the optics, 86 bands): 4.0 min on 16 vCPUs (AMD EPYC).", "r²SCAN single point with independent-particle optics (4 atoms, 108 k-points, 23,328-point k-mesh for the optics, 43 bands): 38 s on 16 vCPUs (AMD EPYC).", "r²SCAN single point with independent-particle optics (4 atoms, 108 k-points, 43 bands, k·p interpolation between the k-points): 17 s on 4 vCPUs (AMD EPYC).", "Together these used 80 vCPU-minutes."]}}